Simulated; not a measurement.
{"formula": "Pt6Cu2B", "space_group": "Fm-3m", "property": "Bader charges", "method": {"name": "r²SCAN, with Bader's analysis of the density", "program": "our DFT code", "known_error": "In our tests on over 100 crystals, our DFT code's and VASP's mean charges of an element differed by 0.01 e in the median, and by about 0.3 e at most, in perchlorates, where our DFT code's match a calculation with all the electrons."}, "notes": ["A Bader charge is not an oxidation state: in a salt it's usually smaller, and in an alloy it also counts how the atoms share the space.", "Our own script averages the atoms' charges, and gives any maximum of the density on a bond between two like atoms of a non-metal or metalloid to those atoms.", "Electrons between the atoms, as in an electride, count as an atom's unless the density has a maximum there.", "The values leave out spin–orbit coupling."], "structure": {"cell": {"a": 7.969}, "sites": [["Pt", "24e", 0.2583, 0, 0], ["Cu", "8c", 0.25, 0.25, 0.25], ["B", "4a", 0, 0, 0]], "relaxed_in": "r²SCAN", "starting_structure": "a calculated one, made by putting other elements into a structure from the Materials Project or the Crystallography Open Database and relaxing it with the learned potential PET-OMat"}, "values": {"mean_charges_e": {"Pt": -0.26, "Cu": 0.49, "B": 0.58}, "mean_basin_volumes_Å3": {"Pt": 16.7, "Cu": 10.8, "B": 4.5}}, "ground_state": {"method": "r²SCAN", "program": "our DFT code", "energy_above_hull_meV_per_atom": 41, "magnetic_order": "none"}, "run_times": {"this_property": ["Our DFT code, r²SCAN single point with Bader charges (9 atoms, 9×9×9 k-mesh): 24 s on 4 vCPUs (AMD EPYC)."]}}